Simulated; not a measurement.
{"formula": "Y2GaTe", "space_group": "Cmcm", "property": "surface energy and work function", "of": {"face": "(1 1 1)", "termination": "YGa, with Y at 0.35 Å beneath it as cut"}, "method": {"name": "r²SCAN+rVV10 on a slab", "program": "dft", "known_error": "In our r²SCAN tests, work functions were 0.2 eV too low on average and up to 0.7 (37 faces of 16 crystals), and five elements' mean surface energies within 21% of measurement; compounds' are untested."}, "notes": ["The surface stress is rough: in our test on one face of a metal, it went from 0.8 to 1.9 N/m with the mesh and the thickness.", "The cut breaks 8.5 Y–Ga (3.06 to 3.15 Å), 5.7 Y–Te (3.08 Å), 1.4 Ga–Ga (2.69 Å) and 1.4 Y–Y (3.52 Å) bonds per nm², for the two new faces together.", "The slab is bare and stoichiometric. A learned potential (PET-OMat) chose its cut and starting positions, from which r²SCAN+rVV10 relaxed it. A reconstruction may have been missed, and no other thickness was tried.", "The values leave out spin–orbit coupling."], "caution": "Some of these results are doubtful; see the notes after them.", "values": {"surface_energy_J_per_m2": 0.94, "work_function_eV": 3.49, "tensile_surface_stress_averaged_over_directions_N_per_m": 1.1, "outer_atoms_move_out_from_slab_middle_A": {"Y": -0.19, "Ga": -0.16}}, "structure": {"cell": {"a": 4.343, "b": 23.221, "c": 4.157}, "sites": [["Y", "4c", 0, 0.0613, 0.25], ["Y", "4c", 0, 0.334, 0.25], ["Ga", "4c", 0, 0.4632, 0.25], ["Te", "4c", 0, 0.1941, 0.25]], "relaxed_in": "r²SCAN+rVV10", "starting_structure": "a calculated one from the Alexandria database", "slab": {"atoms": 32, "thickness_A": 11.9, "surface_cell": {"a": 6.01, "b": 11.81, "gamma": 97.6}}}, "ground_state": {"method": "r²SCAN+rVV10", "program": "dft", "energy_above_hull_meV_per_atom": 3, "magnetic_order": "ferromagnetic", "kind_of_order_is_decided_in_this_method": false}, "notes_on_the_results": {"notes": ["The slab loses the crystal's weak moments, of up to 0.04 μB, so its energy is counted from the crystal without them. A run can lose moments even where they would lower its energy, so a slab with moments may be lower.", "The remaining notes are on the crystal's structure and ground state.", "DFT often gives a metal weak moments that the real one lacks, so this one's may not be real."]}, "run_times": {"this_property": ["The learned potential PET-OMat, first guess at the structure, which DFT may not use (8 atoms): 8 s on 4 vCPUs (AMD EPYC).", "The learned potential PET-OMat, screening and relaxations of candidate slabs, 3 runs (at most 96 atoms): from 24 s (1 face) to 2.5 min (15 faces) on 16 vCPUs (AMD EPYC), summing to 3.5 min.", "r²SCAN+rVV10 relaxation in a fixed cell, 5 runs (spin-polarised, cell with vacuum): from 16 s (8 atoms, 81 k-points, 4 steps) to 11 min (56 atoms, 12 k-points, 4 steps) on 16 vCPUs, summing to 30 min.", "r²SCAN+rVV10 single point, 2 runs (8 atoms, spin-polarised): 54 s (169 k-points, cell with vacuum) and 5.2 min (1,014 k-points) on 4 vCPUs.", "r²SCAN+rVV10 single point (8 atoms, 1,014 k-points, spin-polarised): 5 s on one H100 GPU.", "r²SCAN+rVV10 single point, 8 runs: from 61 s (8 atoms, 1,188 k-points) to 7.7 min (8 atoms, 1,188 k-points, spin-polarised) on 16 vCPUs (Intel Xeon), summing to 25 min.", "Together these used 16 vCPU-hours and 5 s of an H100.", "These runs were for 3 cuts of its faces together."]}}